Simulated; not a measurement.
{"formula": "PbZrO3", "space_group": "Pm-3m", "property": "barrier to an ion's migration", "of": {"ion": "O", "charge": -2, "mechanism": "vacancy", "path": "the easiest"}, "method": {"name": "a search for hops in the learned potential PET-MAD, which gave no path to be calculated in r²SCAN", "program": "UPET 0.3.1 and ASE 3.30", "known_error": "For doubly charged ions in crystals without moments we have compared only four barriers with measurements, which plain r²SCAN missed by 0.1 to 0.3 eV, three of them too low."}, "notes": ["Within one search, any second potential only recalculates the energies, with no atom moved, and its figures aren't given here.", "The values leave out spin–orbit coupling.", "The remaining notes are on the crystal's structure and ground state.", "The gap in r²SCAN is typically 20 to 30% too narrow, by our tests.", "With spin–orbit coupling a gap in r²SCAN is usually too narrow, so it needn't be nearer the real one than the gap without."], "caution": "The crystal's structure or ground state is in some doubt; see the notes after the results.", "structure": {"cell": {"a": 4.16}, "sites": [["Pb", "1a", 0, 0, 0], ["Zr", "1b", 0.5, 0.5, 0.5], ["O", "3c", 0, 0.5, 0.5]], "relaxed_in": "r²SCAN", "starting_structure": "a calculated one from the Materials Project"}, "values": {"barrier_eV": null}, "ground_state": {"method": "r²SCAN", "program": "dft", "energy_above_hull_meV_per_atom": 92, "magnetic_order": "none"}, "notes_on_the_results": {"notes": ["No barrier is given, since the perfect crystal is unstable in the learned potential PET-MAD: relaxed from small random shifts, its atoms end up to 0.4 Å from their sites, and its energy falls by 63 meV per atom, which is too far for the search to follow hops between those sites. That rests on structures that the potential relaxed and DFT didn't.", "The remaining notes are on the crystal's structure and ground state.", "Another structure of this formula, a measured one (COD 2003071) in space group Pbam, lies 58 meV per atom below the crystal."]}, "run_times": {"this_property": ["The learned potential PET-MAD, relaxations and nudged elastic bands for a vacancy's hops, unfinished (79 atoms): 95 s on 16 vCPUs (AMD EPYC)."]}}